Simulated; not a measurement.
{"formula": "NaMnAlF6", "space_group": "P-31c", "property": "band gap", "method": {"name": "HSE06, without phonons or spin–orbit coupling", "program": "dft"}, "notes": ["Excitations within a partly filled d shell can absorb light far below this gap.", "The remaining notes are on the crystal's structure and ground state.", "r²SCAN+U can choose the wrong magnetic order, or give one to a crystal that really has none."], "caution": "The crystal's structure or ground state is in some doubt; see the notes after the results.", "structure": {"cell": {"a": 5.234, "c": 8.795}, "sites": [["Na", "2c", "1/3", "2/3", 0.25], ["Mn", "2b", 0, 0, 0], ["Al", "2d", "2/3", "1/3", 0.25], ["F", "12i", 0.0589, 0.3723, 0.6321]], "relaxed_in": "r²SCAN+U (U = 1.7 eV on Mn)", "starting_structure": "a calculated one from the Alexandria database"}, "values": {"band_gap_eV": 6.47, "gap_type": "direct", "valence_top_at": "Γ", "conduction_bottom_at": "Γ", "least_direct_gap_eV": 6.47, "sizes_of_the_largest_moments_within_atomic_spheres_μB": {"Mn": 4.34}}, "ground_state": {"method": "r²SCAN+U", "program": "dft", "energy_above_hull_meV_per_atom": 18, "band_gap_eV": 5.31, "magnetic_order": "antiferromagnetic", "kind_of_order_is_decided_in_this_method": false}, "notes_on_the_results": {"notes": ["The remaining notes are on the crystal's structure and ground state.", "The magnetic order is undecided, since the lowest states are too close to rank with confidence.", "The gap depends on the order: in r²SCAN+U and on the same k-points, another state, with a net moment of 5.0 μB per formula unit, has a gap that is 0.42 eV narrower."], "on_the_method": {"known_error": "We have no test on such salts of divalent manganese, and in our tests on ten ionic halides without moments, to which it gave 4 to 6 eV, HSE06 was 1.1 to 2.6 eV narrower than the measured band gap."}}, "run_times": {"this_property": ["HSE06 single point (18 atoms, 24 k-points, spin-polarised): 28 s on 16 vCPUs (Intel Xeon)."]}}